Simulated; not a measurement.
{"formula": "Ag2CuPtO4", "space_group": "P2/m", "property": "lattice thermal conductivity", "of": {"temperature_K": 300}, "method": {"name": "the phonons' Boltzmann equation with three-phonon, four-phonon and isotope scattering but none by spins, and wave-like tunnelling between branches, on forces from r²SCAN", "program": "The DFT code, phono3py 4.13 and FourPhonon 1.3, with our own scripts for the force constants", "known_error": "In our test of r²SCAN near 300 K on 7 crystals with such strongly damped phonons, it was typically a factor of 1.4 from the measured value, and mostly too low. None of those was a metal or a magnet, or held hydrogen."}, "notes": ["The crystal is taken as perfectly ordered, and any mixing of its elements on one kind of site, as in a solid solution, would usually lower the conductivity, and greatly if their masses differ widely.", "The conductivity is a mean over directions, for the perfect lattice as it is at 0 K, whether or not that survives to this temperature.", "The force constants were fitted to the forces in 86 randomly displaced supercells, with Born charges found by perturbation theory with PBEsol+U, on the crystal as relaxed in that, with a U of 7 eV on Cu.", "The forces are those of the antiferromagnetic state that was calculated, at 0 K. Heat that the spins carry is left out, and so is their scattering of phonons. That scattering would lower the lattice's part, above all where the spins are disordered. In our test at 300 K, MnF₂, MnO and MnTe, and NiO and Fe₂O₃ with a U, came out at 0.7 to 1.4 times their measured conductivities, but Cr₂O₃ at 3.4 times.", "The strongest bonds set the cubic forces' share, which says little of a loosely held atom.", "The carriers' medians are weighted by the heat that each mode carries, and that of the free path needn't be the product of the other two. These medians follow whichever modes still carry the heat, so more scattering can raise them.", "The carriers' speed along a direction is only its part that way, and the figures that name no direction are of the mean.", "Branches are counted from the lowest at each wavevector.", "The phonons' mesh has 1,377 wavevectors, and a listed mode's share of the heat is that of all its equivalent wavevectors together. The modes nearest Γ also stand for the longer waves that the mesh misses, so their shares, and those of the lowest frequencies, depend on the mesh. The four-phonon rates are sampled at random, so the lifetime and share of a mode that is scattered mostly that way can be far off.", "Tunnelling between branches is in the conductivity, and is left out of the shares of the heat and of the medians.", "An element's sites are numbered in the order in which the structure lists them.", "The heat capacity and the diffusivity too are the vibrations' alone.", "Wavevectors q are in the reciprocal axes of the conventional cell.", "The values leave out spin–orbit coupling.", "The remaining notes are on the crystal's structure and ground state.", "r²SCAN can choose the wrong magnetic order, or give one to a crystal that really has none."], "caution": "Some of these results are doubtful; see the notes after them.", "values": {"conductivity_W_per_m_K": 4.2, "conductivity_by_axis_W_per_m_K": {"a": 4.5, "b": 6.5, "c": 2.2}, "principal_conductivities_W_per_m_K": [1.8, 4.5, 6.5], "isotopically_pure_conductivity_W_per_m_K": 4.3, "conductivity_in_100_nm_grains_W_per_m_K": 3.8, "conductivity_by_axis_within_one_100_nm_grain_W_per_m_K": {"a": 3.9, "b": 6.0, "c": 1.9}, "frequency_below_which_heat_is_carried_in_100_nm_grains_cm-1": {"50%": 132, "90%": 277}, "percent_of_heat_by_the_lowest_three_branches_in_100_nm_grains": 10, "lattice_thermal_diffusivity_mm2_per_s": 1.7, "isochoric_heat_capacity_MJ_per_m3_K": 2.51, "heat_carriers": {"median_free_path_nm": 6.3, "median_speed_km_per_s": 2.5, "median_lifetime_ps": 2.6, "percent_of_heat_capacity_that_carries_half_the_heat": 6.7}, "heat_carriers_along_the_best_direction": {"median_speed_km_per_s": 2.2, "median_lifetime_ps": 2.6, "percent_of_heat_capacity_that_carries_half_the_heat": 4.3}, "heat_carriers_along_the_worst_direction": {"median_speed_km_per_s": 1.3, "median_lifetime_ps": 2.4, "percent_of_heat_capacity_that_carries_half_the_heat": 3.1}, "frequency_below_which_heat_is_carried_cm-1": {"50%": 127, "90%": 269}, "percent_of_heat_by_frequency_cm-1": {"0 to 50": 13, "50 to 100": 19, "100 to 150": 32, "150 to 200": 15, "200 to 250": 8, "250 to 300": 5, "300 to 350": 0, "350 to 400": 0, "400 to 450": 2, "450 to 500": 1, "over 500": 4}, "percent_of_heat_by_branch": {"1": 5, "2": 5, "3": 3, "4": 3, "5": 4, "6": 10, "7 to 24": 70}, "modes_that_carry_the_most_heat": [{"branch": 1, "at": "q = (1/9, 0, −1/9)", "equivalent_wavevectors": 2, "frequency_cm-1": 14, "speed_km_per_s": 2.2, "lifetime_ps": 120, "percent_of_heat": 1.5}, {"branch": 2, "at": "q = (0, 0, 1/9)", "equivalent_wavevectors": 2, "frequency_cm-1": 14, "speed_km_per_s": 2.5, "lifetime_ps": 43, "percent_of_heat": 0.7}, {"branch": 2, "at": "q = (1/9, 0, 0)", "equivalent_wavevectors": 2, "frequency_cm-1": 14, "speed_km_per_s": 2.1, "lifetime_ps": 60, "percent_of_heat": 0.7}, {"branch": 1, "at": "q = (0, 0, 1/9)", "equivalent_wavevectors": 2, "frequency_cm-1": 7, "speed_km_per_s": 1.1, "lifetime_ps": 230, "percent_of_heat": 0.7}, {"branch": 1, "at": "q = (0, 1/17, 0)", "equivalent_wavevectors": 2, "frequency_cm-1": 7, "speed_km_per_s": 1.2, "lifetime_ps": 150, "percent_of_heat": 0.6}, {"branch": 2, "at": "q = (1/9, 0, −2/9)", "equivalent_wavevectors": 2, "frequency_cm-1": 17, "speed_km_per_s": 1.9, "lifetime_ps": 77, "percent_of_heat": 0.6}, {"branch": 8, "at": "q = (2/9, 3/17, 0)", "equivalent_wavevectors": 4, "frequency_cm-1": 142, "speed_km_per_s": 4.9, "lifetime_ps": 5.2, "percent_of_heat": 0.4}, {"branch": 6, "at": "q = (1/9, 2/17, 4/9)", "equivalent_wavevectors": 4, "frequency_cm-1": 82, "speed_km_per_s": 4.4, "lifetime_ps": 5.8, "percent_of_heat": 0.4}], "heat_capacity_weighted_anharmonic_linewidth_percent_of_frequency": 5.3, "that_linewidth_without_four_phonon_scattering_percent": 2.7, "cubic_forces_at_classical_thermal_displacements_percent_of_harmonic": 15, "four_phonon_percent_of_heat_carrying_phonons_scattering": 27, "tunnelling_percent_of_conductivity": 6}, "structure": {"cell": {"a": 6.395, "b": 3, "c": 6.293, "beta": 119.45}, "sites": [["Ag", "1a", 0, 0, 0], ["Ag", "1d", 0.5, 0, 0], ["Cu", "1c", 0, 0, 0.5], ["Pt", "1h", 0.5, 0.5, 0.5], ["O", "2m", 0.3675, 0, 0.2578], ["O", "2n", 0.2085, 0.5, 0.5423]], "relaxed_in": "r²SCAN", "starting_structure": "a calculated one, made by putting other elements into a structure from the Materials Project or the Crystallography Open Database and relaxing it with the learned potential PET-OMat"}, "ground_state": {"method": "r²SCAN", "program": "dft", "energy_above_hull_meV_per_atom": 0, "magnetic_order": "antiferromagnetic"}, "notes_on_the_results": {"notes": ["The direction of the lowest principal value lies 5° from the normal to a and b.", "The conductivity would be 50% higher without four-phonon scattering, and 3% lower in the relaxation-time approximation.", "Our own correction for the longest sound waves, which phono3py's mesh samples poorly, gives 2% of the conductivity.", "The grains' walls are taken to scatter every phonon. The conductivity in grains includes 0.26 W/(m K) of tunnelling, which was calculated again with the walls' scattering added to the modes' widths. The values by axis within one grain include tunnelling.", "Tunnelling isn't calculated again for the mean values without four-phonon scattering and with one isotope of each element, but is held at 0.25 W/(m K).", "By the fitted force constants, the lowest optical mode at Γ is 34 cm⁻¹, with 82% of its kinetic energy on Ag (67% on Ag2 and 16% on Ag1) and 13% on Pt; and the lowest mode of the waves that double the cell, at q = (0, 1/2, 0), is 12 cm⁻¹, with 99% of its kinetic energy on Ag (80% on Ag2 and 19% on Ag1). Under 40 cm⁻¹ the fit can be off by tens of cm⁻¹, and can hide a weak instability. A mode can be low because its atoms are heavy, so these shares needn't show which atom is held most loosely.", "At 300 K its phonons are strongly damped. Heat then also shifts their frequencies, which is left out, and can change the value by a third or more.", "In its harmonic spectrum, by frozen waves, a mode at Γ or on the zone's boundary is too soft, beside the calculation's noise, to be sure of its frequency or that it's real.", "The remaining notes are on the crystal's structure and ground state.", "Without a U, the gap in r²SCAN of a compound with moments on an open d shell can be several times too narrow."]}, "run_times": {"this_property": ["Drawing of randomly displaced supercells: 2 s on 4 vCPUs (AMD EPYC).", "r²SCAN single point, 90 runs (spin-polarised): from 12 s (48 atoms, 9 k-points) to 85 s (80 atoms, 16 k-points) on 16 vCPUs (AMD EPYC), summing to 57 min.", "PBEsol+U single point, 4 runs (16 atoms, spin-polarised): from 9 s (3×3×3 k-mesh, light settings) to 17 s (48 k-points) on 4 vCPUs (AMD EPYC), summing to 51 s.", "PBEsol+U single point, 2 runs (16 atoms, spin-polarised): 15 s (6×6×6 k-mesh) and 15 s (180 k-points) on 16 vCPUs (AMD EPYC).", "PBEsol+U search for the lowest filling of the orbitals, 2 runs (16 atoms, 16 k-points, spin-polarised, light settings): 9 to 11 s each on 4 vCPUs (AMD EPYC).", "PBEsol+U relaxation (16 atoms, 96 k-points, spin-polarised, 7 steps): 23 s on 16 vCPUs (AMD EPYC).", "PBEsol+U single point with band energies, 3 runs (16 atoms, 180 k-points, spin-polarised): from 15 s (bands at 36 k-points) to 26 s (bands at 195 k-points) on 16 vCPUs (AMD EPYC), summing to 56 s.", "PBEsol+U DFPT permittivity and Born charges with their ground state (16 atoms, 120 k-points, further k-points of its own for the field's response, spin-polarised): 2.1 min on 16 vCPUs (AMD EPYC).", "phono3py and FourPhonon, phonon Boltzmann transport with three-phonon scattering and randomly sampled four-phonon processes, after a fit of force constants to given forces (8 atoms, 1,377 three-phonon q-points): 6.6 min on 16 vCPUs (AMD EPYC).", "Together these used 18 vCPU-hours."]}}